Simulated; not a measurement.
{"molecule": "Sn(O2CH)2", "what": "The cross section and rate for the ionisation of bis(formato)tin by electrons, with its polarisability, in the gas", "formula": "C2H2O4Sn", "ligands": {"O2CH": "formato"}, "about": "Each species is calculated as one molecule in vacuum, in its lowest form found. Molecules are chosen to fill series, and some have never been made.", "series": ["The ions of M(O2CH)2, in the gas", "The ions of SnX2, in the gas"], "method": {"structure": "The lowest form found of the neutral, a singlet, from starts that the learned potential OrbMol-v2 proposed. It was relaxed in ωB97X-D3(BJ), in PySCF.", "cross_section": "The binary-encounter-Bethe (BEB) model of Kim and Rudd (Phys. Rev. A 50, 3954), a formula with no fitted constant, on the binding and kinetic energies of Hartree–Fock orbitals from PySCF 2.15.1. Those are in def2-TZVP. The level with the largest share (92%) of the orbital that ωB97X-D3(BJ)'s ion lacks is moved to ωB97M-V's vertical ionisation energy, as is any that lies above that, and the others keep Hartree–Fock's energies, which are often too deep. The rates depend strongly on those levels, so they're rougher than the peak. It's the total over all the ions that a collision gives, but leaves out excitation followed by autoionisation. Orbitals of like energies are listed together. Atoms beyond Ne have that basis uncontracted, and SBKJC core potentials, after Huo and Kim (Chem. Phys. Lett. 319, 576). Ionisation from those cores is left out.", "on_G₀W₀'s_levels": "The same sum, on ωB97X-D3(BJ)'s orbitals in that basis, with their binding energies from PySCF's G₀W₀ (density-fitted, by analytic continuation), and with no level moved. Each estimates a band of the photoelectron spectrum, without spin–orbit coupling, though beyond about 20 eV a real band often breaks up into satellites. Levels that DFT puts deeper than 40 eV only keep DFT's energies, and are marked so. A level's make-up is Löwdin's, in the free atoms' orbitals.", "dipole_and_polarisability": "ωB97M-V without its VV10 term, in PySCF, with all electrons in x2c-TZVPPall and diffuse functions. The polarisability is the electronic part alone, from the dipole in small static fields."}, "checks_against_measurements": ["On 13 measured peak cross sections of main-group molecules (etchants, CO2 and halides of Si, Ga, Ge and Sn), BEB on Hartree–Fock's levels is off by a mean of 1.54 Å² (20.6%), and it misses the limits that were set beforehand (20% in values, 50% in their differences, and 85% of those with the right sign). Its mean signed error is -9.8%, and its largest is 3.71 Å². Its differences between related molecules are 38% off, and 10 of the 11 that are clearly not zero have the right sign. On those 13, BEB on G₀W₀'s levels is off by 22.7%, and misses the limits too. On 7 more (alcohols, oxides of nitrogen and C2H2), which are too few to judge, the two are off by 12.5% and 20.6%, or 16.1% and 19.5% with a rough value for SiMe4.", "The rates, and the cross sections away from the peak, aren't checked.", "On 240 measured photoelectron bands up to 20 eV, of 50 small closed-shell molecules with no metal (matched in order), G₀W₀ is off by a mean of 0.24 eV (1.6%) and at most 1.0 eV, which passes the limit of 3% that was set beforehand. On 58 measured first bands of closed shells, many with heavy atoms, G₀W₀ is off by a mean of 0.15 eV (1.3%) and at most 0.5 eV, which passes the limit of 3% that was set beforehand. Radicals' aren't checked.", "On 16 measured polarisabilities (of hydrides, halides, three metallocenes and OsO4), ωB97M-V is off by a mean of 0.31 Å³ (3.6%), which passes the limit of 6% that was set beforehand, as do its trends. It had no case like this one, so this counts as unchecked."], "vertical_ionisation_energy_eV": {"ωB97M-V": 9.75, "PBE0-D3(BJ)": 9.57, "r²SCAN-D4": 9.41, "B2GP-PLYP-D3(BJ)": 9.76, "CCSD(T)": 9.83}, "Hartree–Fock_orbitals_[binding_eV,kinetic_eV,electrons]": [[10.0, 27.2, 2, "moved to the ionisation energy"], [13.0, 61.5, 4], [13.3, 65.8, 2], [13.6, 59.5, 4], [16.3, 35.5, 2], [16.9, 48.0, 2], [17.4, 46.0, 2], [18.2, 61.8, 2], [18.7, 59.3, 2], [19.7, 56.9, 4], [22.9, 49.1, 2], [23.5, 44.6, 2], [36.5, 77.4, 4], [39.8, 67.4, 4], [310.1, 436.1, 4], [559.9, 794.4, 8]], "BEB_cross_section_Å²": {"10 eV": 0.038, "12 eV": 0.355, "15 eV": 1.16, "20 eV": 3.15, "30 eV": 6.88, "50 eV": 10.4, "70 eV": 11.6, "100 eV": 11.8, "200 eV": 9.96, "500 eV": 6.15, "1000 eV": 3.81}, "its_peak": {"eV": 89, "Å²": 11.8}, "BEB_rate_coefficient_for_Maxwellian_electrons_m³_per_s": {"kT = 2 eV": {"value": 2e-16, "with_the_methods'_highest_and_lowest_ionisation_energies": [1.9e-16, 2.4e-16]}, "kT = 3 eV": {"value": 1.7e-15, "with_the_methods'_highest_and_lowest_ionisation_energies": [1.7e-15, 1.9e-15]}, "kT = 5 eV": {"value": 1.2e-14, "with_the_methods'_highest_and_lowest_ionisation_energies": [1.2e-14, 1.3e-14]}, "kT = 10 eV": {"value": 6.8e-14, "with_the_methods'_highest_and_lowest_ionisation_energies": [6.8e-14, 7e-14]}}, "on_G₀W₀'s_levels": {"G₀W₀_levels_[binding_eV,kinetic_eV,electrons,make-up]": [[9.8, 33.8, 2, "33% Sn 5s, 33% O 2p"], [11.7, 66.0, 4, "98% O 2p"], [11.9, 64.3, 4, "96% O 2p"], [12.3, 56.0, 2, "72% O 2p"], [15.2, 35.4, 2, "38% Sn 5s, 31% O 2p"], [15.4, 47.9, 2, "60% O 2p, 35% C 2p"], [15.9, 47.9, 2, "60% O 2p, 28% C 2p"], [16.3, 57.8, 2, "68% O 2p"], [16.7, 60.3, 2, "70% O 2p"], [17.3, 60.0, 4, "61% O 2p"], [20.5, 47.3, 2, "24% C 2p, 22% O 2p"], [21.0, 42.0, 2, "28% O 2p, 22% C 2p"], [30.7, 78.8, 4, "68% O 2s, 27% C 2p"], [33.8, 67.7, 4, "54% O 2s, 24% C 2s"], [283.5, 435.5, 4, "99% C 1s", "DFT's"], [523.4, 793.8, 8, "100% O 1s", "DFT's"]], "BEB_cross_section_Å²": {"10 eV": 0.0195, "12 eV": 0.341, "15 eV": 1.57, "20 eV": 4.18, "30 eV": 8.42, "50 eV": 12.4, "70 eV": 13.5, "100 eV": 13.6, "200 eV": 11.4, "500 eV": 6.98, "1000 eV": 4.3}, "its_peak": {"eV": 86, "Å²": 13.7}, "BEB_rate_coefficient_for_Maxwellian_electrons_m³_per_s": {"kT = 2 eV": 2.5e-16, "kT = 3 eV": 2.2e-15, "kT = 5 eV": 1.5e-14, "kT = 10 eV": 8.4e-14}, "agreement": "Its first level, at 9.85 eV, is 1% above ωB97M-V's vertical ionisation energy. Its peak is 16% above that on Hartree–Fock's levels, and its rate at kT = 3 eV is 29% above theirs."}, "in_ωB97M-V": {"dipole_moment_D": 0.43, "mean_polarisability_Å³": 10.8}, "atoms_in_ωB97X-D3(BJ)_Å": "Sn 0.000 0.000 0.000; O -1.266 0.578 -1.681; C -0.405 1.380 -2.168; O 0.715 1.518 -1.637; H -0.675 1.953 -3.065; O -0.857 -2.129 -0.472; C 0.184 -2.338 -1.126; O 1.070 -1.432 -1.251; H 0.361 -3.310 -1.605", "run_times": ["ωB97X-D3(BJ) relaxations of a neutral species, with its vibrations, and its single points in four functionals and with spin–orbit coupling, and its ions at that structure, its Hartree–Fock orbitals and its dipole in small fields, in PySCF (9 atoms): 756 s on 8 vCPUs (Intel Xeon).", "ωB97X-D3(BJ) single points of a neutral and its cation, with the neutral's Hartree–Fock orbitals and G0W0 levels, in PySCF (9 atoms): 94 s on 4 vCPUs (Intel Xeon)."]}